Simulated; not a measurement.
{"film": "amorphous In–Ga–Zn oxide (In:Ga:Zn = 1:2:1)", "defect": "an oxygen vacancy", "series": "Oxygen vacancies in amorphous In–Ga–Zn oxide (In:Ga:Zn = 1:2:1), from site to site", "method": "Plane-wave PAW DFT in our DFT code, at the one k-point (¼, ¼, ¼) and at the film's own fixed lattice. r²SCAN found the structures, with the middle of a smooth cutoff at 330 eV in the searches and then at 540 eV. HSE06, DD-PBE0 and HISS are single points at those structures, at 510 eV. DD-PBE0 has 1/ε∞ = 0.287 of exact exchange, by the film's calculated ε∞, and HISS is a double range-separated hybrid. An even number of electrons was relaxed without spin, and then tested for a lower magnetic state in r²SCAN, but in the hybrids only at saddles with a narrow gap. \"HSE06, relaxed\" is no single point, but has each structure converged again in HSE06. At each charge DFT relaxed starting structures about the site, and for a full shell that stayed there a learned potential proposed more. The lowest form at the site was taken, which needn't be the lowest in the cell. Where hops were searched, it then settled, step by step, into any lower minimum that it reaches with its electrons kept, either over less than 0.2 eV or, if that minimum is no hop away, by a way no higher than its lowest hop. Values are for the settled form unless they say otherwise. A vacancy lies at that O site of the perfect film which is left over when all O are matched to those by the least movement, so it can move while trapped electrons stay on some of the same metals. An ionised one often settles at another site, and its main level then includes that move. Annealing, which wasn't done, would let an ionised one find lower sites and the glass close up further about it, and so raise its levels. A formation energy has the Fermi level at the conduction edge, counts O from ½O₂ and H from ½H₂ at rest, and has Kumagai and Oba's correction for a charge's images. A level (q/q′) is the Fermi level at which those charges tie. Levels are counted from the same method's conduction edge in the perfect cell, with its atoms at rest, so a negative one is in the gap and a positive one in the band. That edge is at Γ, from a 2×2×2 mesh. Electrons that spread over more than a quarter of the atoms are the band's, and give no value. Atoms' shares and charges, lengths and harmonic wavenumbers are r²SCAN's. A free energy adds the ideal gas and three modes for each atom that comes or goes, and no other change in the film's vibrations or edges. To see whether the glass itself had relaxed, each full shell's form was undone, with any missing O put back in the best of up to 25 holes. A form one hop away wasn't, and may include such a gain. It's the end of one of the lowest few hops, and others may end lower. In, Ga and Zn count as bonded to O within 2.65, 2.35 and 2.5 Å, and to H within 2.45, 2.2 and 2.25. A bond to O is broken or made if it passes that by 0.15 Å on both sides. Coordinates are in Å from the O, the vacant site, the H or the middle of two H.", "film's_making": "The film is modelled by 8 cubic, periodic and stoichiometric cells of 171 atoms, with no surface and no hydrogen of their own. A learned potential cooled each from a melt, at 10 K/ps from 1,900 to 700 K, at no pressure. r²SCAN relaxed the cells to zero pressure, though a cube keeps a shear stress of about 1 GPa, and aged them: it put a vacancy (neutral, and +2) or a proton at each O, or a hydride beside each metal atom, relaxed, undid that and relaxed again, and kept any form that was over 0.04 eV lower with no O–O or metal–metal bond. A wider search can still find lower ones. A sputtered or ALD film isn't made so, and its structure may differ.", "known_errors": "At 34 sites r²SCAN's search was repeated with twice the effort and another seed. Of their 60 forms, 49 kept their energy within 0.05 eV. Seven came out lower, by up to 0.4 eV (about 30% of r²SCAN's gap), and four higher, by up to 0.75. Forms in five compositions were relaxed again in cells eight times as large, in r²SCAN at the lower cutoff and with no new search. Some bare vacancies then gave their electrons to the band, and fell by 0.4 to 1.5 eV (30% of r²SCAN's gap or more), so the small cell can hold forms that a film wouldn't. They were all three neutral ones whose filled level lay within 0.3 eV of the conduction edge, three of 13 from there to 0.7, and seven of nine at +1 within 0.6, but none of 13 deeper forms. With electrons kept at the defect, 39 levels moved by 0.05 eV (root mean square; 4% of that gap), and 81 formation energies by 0.06, but 20 others, in which more than five atoms move over 0.5 Å, by 0.18 (15%). At the same structures, 16 r²SCAN levels differed in VASP by 0.04 eV, and 40 formation energies by 0.07 (root mean squares; 3 and 5% of the gap). From each method's conduction edge, 29 levels lay on average 0.57 eV higher in r²SCAN than in the RPA with G₀W₀'s edge, and 0.40 higher in HSE06 (19 and 14% of G₀W₀'s gap). DD-PBE0's and HISS's differed from the RPA's by 2 and 5% of it (root mean squares), though their gaps are 17% wider. Where the ionised vacancy barely stays at its site, how far it settles depends on the search. ", "lab_check": "We found no measured thermodynamic level or formation energy of this defect in an amorphous film, so those and their trends with composition are unchecked. In crystalline ZnO, each method makes the vacancy deep, with no stable +1 charge, as is observed. Its filled level's depth there was 32% (1.0 eV) less than its absorption peak's energy in HSE06, which misses our bar of 0.8 eV, and 9 to 11% less in DD-PBE0 and HISS. With no bar set, 53 neutral vacancies' filled levels in amorphous InGaZnO₄ were compared with the mean optical depths of states in two sorts of transistor, which were put down to vacancies only by comparison with DFT. On average HSE06's were 17 and 31% too shallow, DD-PBE0's 36 and 13% too deep, and HISS's within 15%. HSE06's gap of amorphous InGaZnO₄ is 21% under measured ones, and DD-PBE0's and HISS's are 8 to 9% over.", "cell": {"atoms": "In18 Ga36 Zn18 O99", "side_Å": 12.86, "film's_density_g/cm³": 5.66}, "site": "cell 1, site 142 (InGa2), an O that was chosen at random, apart from its cell's others", "that_O_in_the_perfect_film": {"its_metals_(and_how_many_O_each_has)": "Ga at 1.90 Å (4 O), Ga at 1.90 Å (4 O), In at 2.17 Å (5 O)", "Bader_charge_e": -1.32, "electron's_potential_energy_over_the_mean_at_O_eV": -0.38, "atoms_within_3.5_Å_xyz": "O 0.00 0.00 0.00; Ga -0.27 -1.38 -1.27; Ga 1.64 -0.04 0.96; In -1.20 1.81 0.05; O 2.49 -0.70 -0.51; O 1.48 1.53 1.82; O -2.01 -1.74 -1.01; O 0.33 -0.69 -2.89; In 2.07 0.42 -2.20; O -1.40 2.13 -2.02; O 0.61 -3.03 -1.31; O -1.07 2.49 1.99; O -3.23 1.01 0.32; O 2.18 -1.02 2.49"}, "cell's_gap_eV": {"r²SCAN": 1.49, "HSE06": 2.67, "DD-PBE0": 3.74, "HISS": 3.58, "HSE06, relaxed": 2.74}, "calculated_static_permittivity_in_the_correction": 12.2, "charges": [{"charge": "+2", "starting_structures": "28, of which 7 went to another place or bonding", "film's_change": {"furthest_move": "In by 1.49 Å", "move_over_0.5_Å": "1 In, 4 Zn, 13 O and 1 Ga", "bonds_broken": "2 In–O, 3 Ga–O and 7 Zn–O", "bonds_made": "5 In–O, 4 Ga–O and 5 Zn–O"}, "atoms_within_3.5_Å_xyz": "O 1.35 -0.39 -0.47; Ga -0.03 -1.46 -1.30; O -1.69 -1.28 -0.63; In 0.21 2.41 0.27; Ga 2.34 -0.18 1.11; Zn -2.43 0.51 -0.83; O 1.51 1.40 1.62; O -1.21 2.11 -1.23; O 0.29 -0.75 -2.99; In 2.09 0.24 -2.35; O -0.92 2.40 2.05", "formation_energy_eV": {"r²SCAN": 2.92, "HSE06": 3.28, "DD-PBE0": 4.27, "HISS": 4.44, "HSE06, relaxed": 3.3}, "of_which_the_images'_correction_in_r²SCAN_eV": 0.38}, {"charge": "+1", "starting_structures": "7, of which 7 gave electrons to the conduction band", "no_form": "r²SCAN found none here, and the hybrids weren't tried."}, {"charge": "0", "starting_structures": "34, of which 8 gave electrons to the conduction band", "trapped_electrons": {"of_the_highest_filled_level": "In with 4 O has 21% (and gains 0.67 e), Ga with 3 O has 14% (and gains 0.43 e)", "closest_of_those_metals": "In–Ga at 2.98 Å, against 3.58 in the perfect film"}, "film's_change": {"furthest_move": "O by 1.00 Å", "move_over_0.5_Å": "6 O, 1 Ga, 1 In and 2 Zn", "bonds_broken": "1 In–O, 2 Ga–O and 3 Zn–O", "bonds_made": "1 In–O, 3 Ga–O and 3 Zn–O"}, "atoms_within_3.5_Å_xyz": "In -0.34 1.58 -0.04; Ga -0.14 -1.15 -1.21; O 2.24 -0.74 -0.48; O -1.92 -1.48 -0.89; O 1.52 1.44 1.54; Ga 2.60 -0.01 1.18; O -1.04 2.10 1.91; O 0.36 -0.65 -2.97; In 2.08 0.46 -2.20; O 0.48 -2.95 -1.35; O -1.44 2.12 -2.12; Zn -3.19 -0.12 -1.05; In 0.21 1.05 3.25", "trapped_electrons'_Kohn–Sham_level_eV": {"r²SCAN": -0.69, "HSE06": -1.29, "DD-PBE0": -2.21, "HISS": -1.79, "HSE06, relaxed": -1.38}, "formation_energy_eV": {"r²SCAN": 3.64, "HSE06": 3.5, "DD-PBE0": 3.61, "HISS": 4.06, "HSE06, relaxed": 3.49}, "a_lower_form_one_hop_away": {"hop": "the vacancy moves", "barrier_in_r²SCAN_eV": 2.13, "formation_energy_eV": {"r²SCAN": 3.24, "HSE06": 2.97, "DD-PBE0": 3.03, "HISS": 3.3, "HSE06, relaxed": 2.97}}}], "level_(+2/0)_from_the_conduction_edge_eV": {"r²SCAN": 0.36, "HSE06": 0.11, "DD-PBE0": -0.33, "HISS": -0.19, "HSE06, relaxed": 0.09}, "that_level_with_the_lower_forms_one_hop_away_eV": {"r²SCAN": 0.16, "HSE06": -0.15, "DD-PBE0": -0.62, "HISS": -0.57, "HSE06, relaxed": -0.17}, "stable_charge_at_the_conduction_edge,_before_any_hop": {"r²SCAN": "+2", "HSE06": "+2", "DD-PBE0": "0", "HISS": "0", "HSE06, relaxed": "+2"}, "those_methods_agree_on_it": false, "notes": ["At charge +2, the film doesn't go back once the defect is undone, but in r²SCAN stays 0.34 eV over where it began.", "At charge 0, r²SCAN's search found a way under 0.2 eV high on which it gives electrons to the conduction band.", "At charge 0, the film doesn't go back once the defect is undone, but in r²SCAN stays 0.12 eV over where it began.", "In HSE06 and relaxed HSE06, the other charge is the stable one after that hop."], "note_on_the_runs": "A run of rough relaxations has up to four, with the time of all and the steps of the longest.", "run_times": ["rough r²SCAN relaxations of a search, in our DFT code, 41 runs (170 to 171 atoms): 61 to 684 s each on 8 vCPUs (AMD EPYC).", "relaxations with a learned potential, and not DFT, 2 runs (170 atoms): 4 to 6 s each on one shared H100.", "r²SCAN relaxation and single point, in our DFT code, 4 runs (170 to 171 atoms): 213 to 312 s each on 8 vCPUs (AMD EPYC).", "single points in HSE06, DD-PBE0, HISS, with the search for lower states, in our DFT code, 3 runs (170 to 171 atoms): 40 to 46 s each on one H200.", "HSE06 relaxation and single point, in our DFT code, 3 runs (170 to 171 atoms): 20 to 22 s each on one H200.", "rough r²SCAN relaxations of a search, in our DFT code, 4 runs (170 atoms): 283 to 603 s each on 4 vCPUs (AMD EPYC).", "the molecule O₂ in each method, in our DFT code (2 atoms): 88 s on one H200.", "r²SCAN force constants by finite differences, in our DFT code (171 atoms): 227 s on 8 vCPUs (AMD EPYC).", "r²SCAN relaxation and single point, in our DFT code (171 atoms): 17 s on one H200.", "single points in r²SCAN, HSE06, DD-PBE0, HISS, with the search for lower states, in our DFT code (171 atoms): 133 s on one H200.", "single points in HSE06, with the search for lower states, in our DFT code (171 atoms): 36 s on one H200."]}